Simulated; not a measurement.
{"formula": "LiAlB14", "space_group": "Imma", "property": "band gap under pressure", "method": {"name": "r²SCAN, from cells of slightly less and more volume with the shape and atoms relaxed, at 0 K", "program": "dft", "known_error": "In our tests of r²SCAN on nine mostly stiff crystals without moments, the gap's dE/d ln V was on average 1.0 eV from the measured one and its dE/dP 7 meV per GPa, though a soft crystal's error per GPa can be many times that."}, "notes": ["The remaining notes are on the crystal's structure and ground state.", "The gap in r²SCAN is typically 20 to 30% too narrow, by our tests."], "caution": "Some of these results are doubtful; see the notes after them.", "values": {"gap_slope_with_pressure_meV_per_GPa": -2.4, "gap_slope_with_log_volume_eV": 0.49, "least_direct_gap_slope_with_log_volume_eV": -0.47, "hydrostatic_bulk_modulus_GPa": 199}, "structure": {"cell": {"a": 5.84, "b": 10.319, "c": 8.12}, "sites": [["Li", "4e", 0, 0.25, 0.6493], ["Al", "4c", 0.25, 0.25, 0.25], ["B", "8h", 0, 0.0856, 0.1696], ["B", "8h", 0, 0.1498, 0.3802], ["B", "8h", 0, 0.1665, 0.9678], ["B", "16j", 0.1589, 0.0622, 0.8357], ["B", "16j", 0.2489, 0.0799, 0.0435]], "relaxed_in": "r²SCAN", "starting_structure": "a calculated one from the Materials Project"}, "ground_state": {"method": "r²SCAN", "program": "dft", "energy_above_hull_meV_per_atom": 0, "band_gap_eV": 1.44, "magnetic_order": "none"}, "notes_on_the_results": {"notes": ["With 2% less and more volume (steps of 0.02 in ln V), and the shape and atoms relaxed, the pressure changes by +4.13 and −3.82 GPa, which is a bulk modulus of 199 GPa. Each 1% of volume changes a by 0.27%, b by 0.38% and c by 0.35%.", "The r²SCAN gap changes by −9 meV when squeezed and by +10 meV when stretched, so dE/d ln V is 0.49 eV and dE/dP is −2.4 meV per GPa.", "The least direct gap changes by +8 meV when squeezed and by −11 meV when stretched, so its dE/d ln V is −0.47 eV and its dE/dP is 2.4 meV per GPa.", "A slope of under 1 eV in the volume is within the method's error, so even its sign is unsure."]}, "run_times": {"this_property": ["r²SCAN relaxation in a fixed cell, 6 runs (32 atoms, 192 k-points): from 11 s (1 step) to 23 s (5 steps) on 16 vCPUs (AMD EPYC), summing to 95 s.", "r²SCAN single point with band energies, 3 runs (32 atoms, 45 k-points, bands at 48 k-points): 8 to 9 s each on 16 vCPUs (AMD EPYC), summing to 26 s.", "Together these used 32 vCPU-minutes."]}}